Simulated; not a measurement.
{"formula": "Ca5Bi3O12", "space_group": "P-62m", "property": "optical response and colour of a metal", "method": {"name": "r²SCAN", "program": "dft", "known_error": "In our tests on 21 metals, its reflectance near 633 nm missed the measured one by 4 percentage points in the median, but by 19 to 28 in copper, TiN and AuAl₂, and in an earlier test by 38 in VN."}, "notes": ["The spectrum is that of independent particles, without local fields or spin–orbit coupling. The free electrons' damping isn't calculated, but taken as 0.1 eV. The transitions between bands are smeared by 0.1 eV, and their lifetimes, which would smooth peaks and dips, are left out.", "A reflectance is a flat surface's at normal incidence, and the colour is that of its mirror reflection in daylight. They and ε are means over polarisations. The film is free-standing and has that mean ε, and the sunlight is AM1.5G. The sphere is far smaller than the wavelength, and a value for a range is a mean over photon energy.", "The lowest plasmon is taken as the first energy at which ε₁ rises through zero with an ε₂ under 2, or under 5 if that zero is sharp. The strongest peak of energy loss can lie far higher."], "caution": "The crystal's structure or ground state is in some doubt; see the notes after the results.", "values": {"unscreened_plasma_energy_of_free_electrons_eV": 1.86, "least_unscreened_plasma_energy_over_polarisations_eV": 1.41, "polarisation_of_plasmon_and_onset": "along c", "lowest_plasmon_eV": 1.17, "interband_onset_eV": 2.86, "width_of_clear_window_above_plasmon_eV": 1.69, "reflectance_percent": {"450 nm": 18, "550 nm": 13, "633 nm": 11, "650 nm": 10}, "permittivity_at_633_nm": {"ε1": 3.9, "ε2": 0.05}, "interband_ε2": {"0.5 eV": 0.48, "0.75 eV": 0.17, "1 eV": 0.07, "1.25 eV": 0.03, "1.5 eV": 0.0, "2 eV": 0.0, "3 eV": 2.4, "5 eV": 0.66}, "colour_CIELAB": {"L*": 42, "a*": 1, "b*": -12, "C*": 12}, "sunlight_absorbed_by_an_opaque_piece_percent": 83, "daylight_through_a_10_nm_film_percent": 96, "width_of_hyperbolic_range_eV": 0.27, "absorption_of_a_small_sphere_in_water_um2_per_um3": {"400 to 700 nm": 1.7, "700 to 1350 nm": 2.6}, "mean_interband_ε2_from_800_to_2500_nm": 0.12}, "structure": {"cell": {"a": 9.691, "c": 3.401}, "sites": [["Ca", "2c", "1/3", "2/3", 0], ["Ca", "3f", 0.2857, 0, 0], ["Bi", "3g", 0.6618, 0, 0.5], ["O", "3f", 0.5239, 0, 0], ["O", "3f", 0.807, 0, 0], ["O", "6k", 0.1989, 0.4489, 0.5]], "relaxed_in": "r²SCAN", "starting_structure": "a guess, made by putting other elements into another crystal's structure, and relaxing or resizing it with learned potentials"}, "ground_state": {"method": "r²SCAN", "program": "dft", "energy_above_hull_meV_per_atom": 7, "magnetic_order": "none"}, "notes_on_the_results": {"notes": ["The free electrons' plasma energy is 1.86 eV (1.4 across c and 2.5 along c). The plasmon is given for light polarised along c, where the crystal conducts best. With the transitions between bands, the lowest plasmon lies at 1.17 eV, where that polarisation's ε₁ rises through zero and ε₂, with the free electrons' part, is 0.40. By axis, the lowest plasmons are: 0.78 eV across c and 1.17 eV along c.", "Up to 8 eV, the mean ε₂ of the transitions between bands has local peaks of 3.2 at 3.2 eV and 4.2 at 6.3 eV. For light polarised along c, the ε₂ of the transitions between bands first reaches 1 at 2.86 eV. It stays under 1 from the plasmon up to 2.86 eV, which is a clear window of 1.69 eV.", "At 633 nm, depending on the polarisation, it reflects 12% across c and 9% along c, a contrast of 3 points.", "Between 0.5 and 5 eV, a small sphere of it in water absorbs with its most prominent peak at 0.89 eV, where its cross-section for each volume is 36 μm² per μm³ and ε is −3.4 + 0.91i for the polarisation that absorbs most. The sphere's plasmon needs ε₁ near −3.5 and a small ε₂.", "From 0.84 eV to 1.11 eV the crystal is hyperbolic: ε₁ is negative for one polarisation and positive for another, and in both larger in size than ε₂. The loss matters least at 0.93 eV, where ε is 1.3 + 0.38i across c and −2.7 + 0.80i along c. Its lower end is set by the positive ε₁, and just beyond it ε is 0.51 + 0.52i across c. Its upper end is set by the negative ε₁, and just beyond it ε is −0.40 + 0.45i along c.", "The remaining notes are on the crystal's structure and ground state.", "By the formula's charges, its Bi has a partly filled s shell, so in the real crystal those ions may split into two valences and open a gap. In our tests BaBiO₃, SrBiO₃ and BiO₂ were metals with one Bi site, but had gaps in lower forms with two."]}, "run_times": {"this_property": ["r²SCAN single point with independent-particle optics (20 atoms, 325 k-points, 111 empty bands): 22 min on 16 vCPUs (AMD EPYC)."]}}